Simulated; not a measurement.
{"step": "Al(CH3CH(CH3)O)(CH3)* → Al(CH3)* + CH3CH(CH3)O*", "face": "Al₃Ti(110)", "about": "Part of a network of reactions for the thermal atomic layer deposition of Al3Ti on itself. The slab was cut from the crystal at rev-vdW-DF2's lattice (a = 3.833, c = 8.610 Å), and is 8.1 Å thick, with its lowest 57% of atoms held and Al outermost. In rev-vdW-DF2 it had the lowest surface energy of 23 endings of 9 low-index faces that aren't polar, each in its smallest cell, at chemical potentials midway between those of the film's equilibria with its two neighbouring solids. In rev-vdW-DF2's tests of this slab with Cl, CO and an adatom, a finer k-mesh than the energies' moved an energy of adsorption by up to 0.03 eV (1.9%), a wider cell (where the site was the same) by 0.007 eV (0.5%), and more held layers by 0.07 eV (4.5%), where the percentages are of those energies' mean size.", "method": "Plane-wave PAW DFT in our DFT code. rev-vdW-DF2 made the structures and vibrations, from starts that learned potentials proposed, and r²SCAN+rVV10, optB88-vdW and RPBE are single points on those structures. optB88-vdW is close kin to rev-vdW-DF2, so their agreement shows little, and RPBE has no dispersion, so it binds large fragments too weakly. A star marks what is adsorbed. Each fragment is alone in its cell on a clean face, where a film that grows is crowded and rough. Energies are electronic, with no zero-point energy unless they say so. The slab is Al66Ti18, with its lowest 48 atoms held, in a cell of 1.40 nm² by 25 Å, with a dipole correction. Its k-mesh is 2×2 shifted for structures and 3×3 shifted for energies, which are extrapolated from a Gaussian smearing of 0.2 eV. Each energy had a search for lower electronic states. rev-vdW-DF2's also tested for a magnet, and the other methods have spin only where it found one. Wavenumbers are with the slab held still, so by the reduced mass the stretch of a bond to one of its atoms is too low, by up to about half where that atom is much the lighter. Reactants and products are each at their lowest found, and apart, from runs that aren't among those timed here. Atoms count as bonded within 1.22 times the sum of their covalent radii plus 0.1 Å, and hollows of different stacking aren't told apart.", "search": "The learned potential PET-MAD began 18 scans and 40 guesses with the bonds half made, and refined the lowest, which it also tried at 24 other places. Another learned potential climbed from 32 copies of the lowest tops. DFT tried 3 of the lowest paths, and a lower one may exist. Moves between sites and conformers are taken to be faster than the step. One calculator jumped between all these structures, which is the likely cause of any warning on its trajectory's energy.", "known_errors": ["Against 15 barriers of small molecules on Ru, Rh, Ir and NiAl, derived from measurements (three are those of functionals that match molecular beams, one of them RPBE), the mean absolute error was 0.41 eV (46% of the mean size) in rev-vdW-DF2, 0.50 (55%) in r²SCAN+rVV10, 0.35 (39%) in optB88-vdW and 0.16 (18%) in RPBE. On average rev-vdW-DF2 put the 7 from the gas 0.56 eV (77%) too low, the 5 splittings on the surface 0.29 eV (31%) too low and the 3 recombinations 0.28 eV (22%) too high. In rev-vdW-DF2, 29 differences between them of over 0.2 eV (0.87 on average) were 58% off, and 86% had the right sign. So rev-vdW-DF2 missed our pass mark (0.2 eV and 25%, with differences under 50% off and 85% right in sign). RPBE met it. Trends between faces are barely tested. No measured case had a halogen, a precursor or a large ligand, or was on Mo or a silicide.", "In all 26 whole reactions that were checked against tabulated enthalpies (of metal halides, carbonyls and RuO₄), all four methods put the way from the gaseous precursor to the film too far uphill, by a mean 1.6 to 1.9 eV a molecule (47% to 57% of the mean size). Their spread doesn't show this error, and how it's shared among the steps is unknown.", "A random 162 steps were searched again on PET-MAD alone, about three times as hard and from another seed. In rev-vdW-DF2 its top was over 0.1 eV lower (about 14% of a typical barrier) in 24, and that much higher in 11. Only 10 of the lower ones were converged saddles that lead to the products, and those were at most 0.5 eV lower.", "As a test of the program alone, VASP made r²SCAN+rVV10 single points on the same structures for 1099 steps of smaller fragments without spin. Its barriers differed from our DFT code's by a mean 0.004 eV (0.6% of their mean size), and by at most 0.03."], "outcome": "The top is a saddle that was converged on DFT's forces, with a negative curvature along its mode. DFT relaxations from its two sides gave the structures before and after it. Those could stop at 0.05 eV/Å, so either may be a shelf and no true minimum.", "top_above_the_reactants_eV": {"rev-vdW-DF2": 0.53, "r²SCAN+rVV10": 0.6, "optB88-vdW": 0.55, "RPBE": 0.61, "range": "0.08 eV, 14% of their mean size (0.07 eV without RPBE)"}, "reaction_energy_eV": {"rev-vdW-DF2": 0.38, "r²SCAN+rVV10": 0.39, "optB88-vdW": 0.41, "RPBE": 0.32, "range": "0.09 eV, 24% of their mean size (0.03 eV without RPBE)", "signs": "agree"}, "rates": {"about": "By transition-state theory, at kT/h over the highest in free energy of the top and the two sides, with no tunnelling, diffusion or count of equivalent paths. Where two fragments meet, a constant is per site, and is to be multiplied by both coverages. The adsorbate's atoms vibrate harmonically on a rigid slab, with imaginary modes and those under 50 cm⁻¹ raised to that, which understates the entropy of what is loosely bound.", "°C": [200, 300, 400], "forward": {"rev-vdW-DF2_zero_point_change_to_the_top_eV": -0.02, "rev-vdW-DF2_prefactor_over_the_top_at_300_°C_per_s": "2.6e+12", "log10_rate_constant_per_s": {"rev-vdW-DF2": [6.9, 7.9, 8.6], "r²SCAN+rVV10": [6.3, 7.4, 8.1], "optB88-vdW": [6.7, 7.7, 8.4], "RPBE": [6.2, 7.3, 8.0], "range": [0.7, 0.6, 0.6], "range_without_RPBE": [0.6, 0.5, 0.5]}}, "backward": {"rev-vdW-DF2_zero_point_change_to_the_top_eV": 0.0, "rev-vdW-DF2_prefactor_over_the_top_at_300_°C_per_s": "6.0e+11", "log10_rate_constant_per_s": {"rev-vdW-DF2": [10.2, 10.5, 10.6], "r²SCAN+rVV10": [9.6, 10.0, 10.3], "optB88-vdW": [10.3, 10.5, 10.7], "RPBE": [8.7, 9.3, 9.6], "range": [1.6, 1.2, 1.1], "range_without_RPBE": [0.7, 0.5, 0.4]}}}, "in_rev-vdW-DF2": {"apart": {"Al(CH3CH(CH3)O)(CH3)*": "Al to 4 Al and 1 Ti; O to 1 Al", "Al(CH3)*": "Al to 4 Al and 1 Ti", "CH3CH(CH3)O*": "O to 2 Al"}, "along_the_path": {"before": {"eV_against_the_top_on_the_structures_mesh": -0.22, "parting_Al1–O16_Å": 2.12, "bonded": "Al to 4 Al and 1 Ti; O to 2 Al"}, "top": {"eV_against_the_top_on_the_structures_mesh": 0.0, "parting_Al1–O16_Å": 3.19, "bonded": "Al to 3 Al and 1 Ti; O to 2 Al"}, "after": {"eV_against_the_top_on_the_structures_mesh": -0.09, "parting_Al1–O16_Å": 4.06, "bonded": "Al to 5 Al and 1 Ti; O to 2 Al"}}, "at_the_top": {"bonds_to_the_slab_Å": {"Al1–Al(s)": [2.6, 2.65, 2.67], "Al1–Ti(s)": [2.86], "O16–Al(s)": [1.9, 1.94]}, "own_bonds_Å": {"Al1–C2": 1.98, "C6–C10": 1.52, "C10–C12": 1.52, "C10–O16": 1.47}, "bader_charge_e": -1.22, "bader_charges_e": {"Al1": 0.47, "C2": -0.7, "C6": 0.01, "C10": 0.43, "C12": 0.02, "O16": -1.45}, "work_function_eV": {"clean": 4.3, "with_it": 3.92}, "d_band_centre_of_the_bonded_atoms_when_clean_eV": 1.23, "largest_move_of_a_slab_atom_Å": 0.27, "wavenumbers_cm-1": "45 47 54 75 80 101 123 182 193 197 217 226 238 272 394 500 514 602 631 642 788 894 903 920 1079 1130 1152 1153 1299 1315 1350 1366 1393 1399 1425 1427 1439 1449 2832 2930 2931 2933 2997 3000 3008 3010 3016 3020", "structure_Å": "Al1 0.00 0.00 1.13; C2 -0.49 0.04 3.05; H3 -1.46 -0.46 3.23; H4 -0.57 1.08 3.41; H5 0.28 -0.47 3.64; C6 0.62 -3.79 3.23; H7 -0.22 -4.01 2.56; H8 0.70 -4.61 3.96; H9 0.41 -2.86 3.77; C10 1.92 -3.67 2.45; H11 2.11 -4.62 1.91; C12 3.12 -3.34 3.33; H13 2.96 -2.39 3.86; H14 4.03 -3.26 2.73; H15 3.27 -4.14 4.07; O16 1.78 -2.63 1.43; Ti(s) 1.63 -0.03 -1.22; Al(s) -1.10 0.00 -1.30; Al(s) 0.36 -2.42 0.13; Al(s) 0.33 2.30 -0.04; Al(s) 3.08 -2.22 0.10"}}, "doubts": ["Some of these results are doubtful; see the notes after them."], "notes_on_the_results": {"doubts": ["On a rigid slab the saddle has no imaginary mode, so its lowest one is left out of the rates."]}, "run_times": ["a search for a fragment's poses with the learned potential PET-MAD (100 atoms): 658 s on 16 vCPUs (AMD EPYC).", "a search for a step's saddles with the learned potential PET-MAD (100 atoms): 1,170 s on 16 vCPUs (Intel Xeon).", "rev-vdW-DF2 search for a saddle and its ends in our DFT code, with the learned potential PET-MAD choosing the steps (100 atoms): 588 s on 16 vCPUs (AMD EPYC).", "rev-vdW-DF2 relaxation of a slab in our DFT code (84 atoms): 22 s on 16 vCPUs (AMD EPYC).", "rev-vdW-DF2 single point on a slab in our DFT code, with a search for lower electronic states, 3 runs (84 to 100 atoms): 16 to 242 s each on 16 vCPUs (AMD EPYC).", "r²SCAN+rVV10 single point on a slab in our DFT code, with a search for lower electronic states, 2 runs (84 to 100 atoms): 87 to 145 s each on 16 vCPUs (AMD EPYC).", "optB88-vdW single point on a slab in our DFT code, with a search for lower electronic states, 2 runs (84 to 100 atoms): 23 to 50 s each on 16 vCPUs (AMD EPYC).", "RPBE single point on a slab in our DFT code, with a search for lower electronic states, 2 runs (84 to 100 atoms): 21 to 96 s each on 16 vCPUs (AMD EPYC, Intel Xeon).", "searches for saddles and their ends with a learned potential, and not DFT (100 atoms): 28 s on one shared H100.", "rev-vdW-DF2 force constants of an adsorbate by finite differences in our DFT code, 3 runs (100 atoms): 369 to 1,308 s each on 16 vCPUs (AMD EPYC, Intel Xeon)."]}